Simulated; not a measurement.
{"formula": "BaAu2In3", "space_group": "C2/m", "property": "Mössbauer parameters", "of": {"nucleus": "197Au"}, "method": {"name": "r²SCAN", "program": "dft", "known_error": "Those of linear gold(I) were 11 to 38% too small, and those of square-planar gold(III) up to 1.9 mm/s off, most of all where the measured one is near zero."}, "notes": ["Spin–orbit coupling is left out, which can move the gradients at and beside Au and In. In our tests it moved some heavy elements' by next to nothing, and Bi's in Bi₂Se₃ by over half.", "The line was fitted to shifts from −1.47 to +2.45 mm/s, so one outside that range may be further off."], "caution": "Some of these results are doubtful; see the notes after them.", "values": {"sites": {"Au1": {"isomer_shift_mm_per_s": null, "quadrupole_splitting_mm_per_s": 1.15, "Vzz_1e21_V_per_m2": 10.9, "asymmetry": 0.02, "Vzz_axis": "at 48° to its shortest bond (to In)"}, "Au2": {"isomer_shift_mm_per_s": null, "quadrupole_splitting_mm_per_s": -0.29, "Vzz_1e21_V_per_m2": -2.73, "asymmetry": 0.22, "Vzz_axis": "at 90° to its shortest bond (to In)"}, "Au3": {"isomer_shift_mm_per_s": null, "quadrupole_splitting_mm_per_s": -1.21, "Vzz_1e21_V_per_m2": -11.4, "asymmetry": 0.15, "Vzz_axis": "at 27° to its shortest bond (to In)"}}}, "structure": {"cell": {"a": 18.429, "b": 4.577, "c": 11.418, "beta": 104.98}, "sites": [["Ba", "2a", 0, 0, 0], ["Ba", "4i", 0.1562, 0, 0.7047], ["Au", "4i", 0.2001, 0, 0.1238], ["Au", "4i", 0.3531, 0, 0.5359], ["Au", "4i", 0.4706, 0, 0.2098], ["In", "2d", 0, 0.5, 0.5], ["In", "4i", 0.0424, 0, 0.351], ["In", "4i", 0.212, 0, 0.3806], ["In", "4i", 0.3291, 0, 0.0341], ["In", "4i", 0.3745, 0, 0.7949]], "relaxed_in": "r²SCAN", "starting_structure": "a calculated one from the Alexandria database"}, "ground_state": {"method": "r²SCAN", "program": "dft", "energy_above_hull_meV_per_atom": 26, "magnetic_order": "none"}, "notes_on_the_results": {"notes": ["The parameters are for atoms at rest. Velocities are for the γ ray of 77.3 keV. The splitting has the sign of eQVzz, for the ground level's tabulated quadrupole moment Q of +547 mb (Stone, IAEA, INDC(NDS)-0833, 2021). A site's number counts its element's sites in the structure's order.", "At Au1 the isomer shift comes out as +3.93 mm/s.", "At Au2 the isomer shift comes out as +3.70 mm/s.", "At Au2, a coarser mesh of k-points changes the quadrupole splitting by 0.03 mm/s.", "At Au3 the isomer shift comes out as +4.35 mm/s.", "At Au3, a coarser mesh of k-points changes the quadrupole splitting by 0.07 mm/s.", "By Löwdin's projections in the DFT code, Au1's d orbitals hold 9.65 electrons, and dxy + dx²−y² − (dxz + dyz)/2 − dz² is −0.04, with z along the axis of Vzz; Au2's d orbitals hold 9.63 electrons, and dxy + dx²−y² − (dxz + dyz)/2 − dz² is −0.01, with z along the axis of Vzz; Au3's d orbitals hold 9.67 electrons, and dxy + dx²−y² − (dxz + dyz)/2 − dz² is +0.02, with z along the axis of Vzz. These counts move charge from anions to cations, so they compare only between sites with like neighbours, and to about 0.03 electron. A positive imbalance makes Vzz more positive, but uneven p orbitals, which aren't counted, often outweigh it.", "The isomer shift is against a source in Pt, from the density at the nucleus by a straight line that is fitted to the measured shifts of 12 sites. It misses those by nearly a fifth of their range, so the shift isn't given as a value."]}, "run_times": {"this_property": ["r²SCAN single point with electric field gradients (18 atoms, 480 k-points): 86 s on 16 vCPUs (Intel Xeon).", "r²SCAN single point with electric field gradients on a coarser k-mesh as a check (18 atoms, 240 k-points): 2.9 min on 4 vCPUs (Intel Xeon).", "r²SCAN single point (18 atoms, 240 k-points): 33 s on 16 vCPUs (AMD EPYC).", "Together these used 43 vCPU-minutes."]}}